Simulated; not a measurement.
{"formula": "La3SbO3", "space_group": "C2/m", "property": "point defect", "of": {"defect": "interstitial Sb"}, "method": {"name": "DD-RSH-CAM supercell at one k-point, with the atoms held where r²SCAN left them after a search in PBEsol, and corrected for its size", "program": "VASP 6.6.1, with our DFT code for the band gap and the permittivities, and pydefect 0.10.1 for the correction"}, "notes": ["Charges from −1 to −3 were calculated, in a supercell of 70 atoms whose images lie 12.4 Å apart. There, at one mean-value k-point, away from Γ, VASP relaxed twelve defect structures with PBEsol, and then, with r²SCAN, the best at each charge that the defect held. A relaxation stops, often at its first step in the second functional, once it is predicted to gain under 4 meV more in the first or 8 meV in the second, and that gain is counted. One that runs out of steps may have up to 50 meV left. The size correction (after Kumagai and Oba) uses a static permittivity of 23 to 31 by axis.", "VASP then ran DD-RSH-CAM on four of the defect's structures and on the perfect cell, with the atoms held. Those are the states that were stable in r²SCAN or might become so, and the hybrid hasn't tested any other charge. The valence-band top is the perfect cell's highest level, moved by r²SCAN's step from its k-point to the true top, and the gap of 1.4 eV is DD-RSH-CAM's by our DFT code. These values leave out spin–orbit coupling, which narrows the ground state's gap by 0.03 eV. DD-RSH-CAM's share of exact exchange falls from 100% at short range to 12% at long range, which is the inverse of the crystal's electronic permittivity, and is half way between at 0.4 Å.", "Only its likeliest places were calculated, so a lower one may have been missed. Only the nearest neighbours are listed, so longer bonds may be left out."], "caution": "Some of these results are doubtful; see the notes after them.", "structure": {"cell": {"a": 13.893, "b": 4.123, "c": 12.379, "beta": 118.66}, "sites": [["La", "4i", 0.1192, 0, 0.4442], ["La", "4i", 0.1279, 0, 0.8989], ["La", "4i", 0.3462, 0, 0.7933], ["Sb", "4i", 0.377, 0, 0.317], ["O", "4i", 0.064, 0, 0.2024], ["O", "4i", 0.3104, 0, 0.589], ["O", "4i", 0.3392, 0, 0.9883]], "relaxed_in": "r²SCAN", "starting_structure": "a measured one from the Crystallography Open Database"}, "values": {"host_band_gap_eV": 1.42}, "ground_state": {"method": "r²SCAN", "program": "our DFT code", "energy_above_hull_meV_per_atom": 0, "magnetic_order": "none"}, "notes_on_the_results": {"notes": ["The study in r²SCAN has these doubts. A separate search, for the crystal's doping limits, found this defect lower, with a formation energy at the valence-band top of 5.68 eV at a charge of −4. So which charges are stable isn't settled, nor is any level or energy that this undercuts. No charge more positive than −1 was calculated. The defect may rearrange again to take more carriers, so which of those are stable isn't known. The hybrid ran only on its structures, so a level beside a charge of 0 and −4 isn't settled here either.", "As the Fermi level rises through the gap, the defect's charge seems to go from 0 to −1, then −3. (0/−1) isn't settled: at a charge of 0, its hole might trap itself in so polar a crystal, and no distortion that would trap it was calculated. (−1/−3) lies 1.06 eV above the valence-band top and 0.35 eV below the conduction-band bottom. It takes more than one electron at once (negative U), and there the charge −2 lies 0.13 eV higher. It isn't known whether the defect can turn positive.", "Counting from the valence-band top, the study from r²SCAN's energies, in HSE06's gap of 1.3 eV, has (0/−1) not settled; (−1/−3) at 0.76 eV. That puts (−1/−3) 0.53 eV below HSE06's conduction-band bottom. Not all of that study's levels are settled.", "At a charge of −3, it has 6 La at 2.89 to 3.24 Å and 6 O at 2.89 to 3.41 Å. At a charge of −1, it has 1 Sb at 2.77 Å and 5 La at 3.01 to 3.11 Å, and 3 O atoms have moved 1.3 to 1.4 Å away from it.", "At a charge of −1 at least one starting structure didn't settle, or rearranged the whole cell, and is left out. Much of the conduction-band bottom lies on La, whose 4f levels r²SCAN misplaces, so the defect's levels are less sure than usual.", "In the study in r²SCAN, the last electron at a charge of −3 is bound hardly more deeply, if at all, than one that traps itself in the perfect crystal, which gains perhaps 0.42 eV with its self-interaction avoided. So it may belong or pass to the host, and that charge may not be stable. In our tests on nine oxides of Zn, Cd or main-group metals, DD-RSH-CAM's gap was always wider than the measured one, by 0.7 eV on average. So this gap may be too wide, and levels may lie nearer one edge or both than is given.", "The remaining notes are on the crystal's structure and ground state.", "At its size, the gap in r²SCAN is typically 20 to 40% too narrow, by our tests, and can be under half the real one."], "on_the_method": {"known_error": "This sort of defect wasn't checked systematically, but donors' levels deeper than 0.1 eV were 0.4 eV from measured ones on average, and anion vacancies' 0.2 eV."}}, "run_times": {"this_property": ["Our DFT code, r²SCAN DFPT permittivity and Born charges with their ground state (14 atoms, 80 k-points, 405-point k-mesh for the density and further k-points of its own for the field's response): 2.8 min on 16 vCPUs (AMD EPYC).", "Our DFT code, RPA@r²SCAN dielectric matrix at one q-point with its ground state (14 atoms, 3 k-points, 1,298 empty bands, 150 eV screening cutoff): 30 s on 16 vCPUs (AMD EPYC).", "Our DFT code, DD-RSH-CAM single point (14 atoms, 54 k-points): 3.9 min on 16 vCPUs (AMD EPYC).", "Our DFT code, DD-RSH-CAM's screened stand-in single point with band energies (14 atoms, 54 k-points, bands at 4 k-points): 5.1 min on 16 vCPUs (AMD EPYC).", "Our DFT code, HSE06 single point with band energies (14 atoms, 54 k-points, bands at 4 k-points): 6.5 min on 16 vCPUs (AMD EPYC).", "Our DFT code, r²SCAN single point with band energies (14 atoms, 100 k-points, bands at 4 k-points): 23 s on 4 vCPUs (AMD EPYC).", "Our DFT code, r²SCAN DFPT Γ-point phonons, permittivity and Born charges with their ground state (14 atoms, 80 k-points, 405-point k-mesh for the density and further k-points of its own for the field's response): 3.0 min on 16 vCPUs (AMD EPYC).", "pydefect, finite-size charge corrections, 24 runs: 2 to 5 s each on 4 vCPUs, summing to 71 s.", "Its runs, timed or not, include those on the perfect crystal, and the semilocal search for the defect's structures."]}}